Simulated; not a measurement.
{"conductor": "W (bcc)", "boundary": "Σ9 (221)[1-10] symmetric tilt boundary", "disorientation_deg": 38.9, "series": ["The resistance of grain boundaries in W (bcc): symmetric tilt about [1-10]", "The resistance of grain boundaries in W (bcc): the misorientation of the (114) twin, on other planes through [1-10]", "The resistance of the Σ9 (221)[1-10] symmetric tilt boundary in cubic conductors"], "method": "Landauer transmission at zero bias between two semi-infinite perfect crystals, from plane-wave PAW DFT in our DFT code, in r²SCAN, PBEsol, LAK (the meta-GGA of Lebeda, Aschebrock and Kümmel) and PBEsol+SOC (with spin–orbit coupling), all on one structure. The junction's potential comes from a slab of 281 atoms, with about 15 Å or more of each crystal, k-points that span 38 Å or more, a Gaussian smearing of 0.1 eV and no search for lower electronic states. In r²SCAN, PBEsol and PBEsol+SOC the program then solved that slab again with Fermi–Dirac occupations at 300 K, on k-points that it chose for an error of 1% in the resistance (36 inequivalent ones in r²SCAN, where the table of runs counts the first run's). Each crystal's potential comes from a bulk run of its own. The plane waves fade out smoothly around 330 eV in r²SCAN, 330 eV in PBEsol, 570 eV in LAK and 330 eV in PBEsol+SOC. The conductance per area, G, is averaged over the electrons' energies at 300 K, with the atoms at rest, and is summed over 408 inequivalent k-points in r²SCAN, which the program refined. With G₁ and G₂ the perfect crystals' ballistic conductances, the specific resistance is 1/G − (1/G₁ + 1/G₂)/2, a formula that takes the arriving electrons' directions to be randomised. 1 fΩ m² is 10⁻¹⁵ Ω m². In LAK we left out the program's second self-consistent run, at 300 K and on refined k-points.", "structure_found_by": "The clean boundary is flat, ordered and at 0 K. 2,034 trials on interatomic potentials, ranked by the learned potential PET-MAD, proposed its forms. r²SCAN relaxed the best in a periodic bicrystal, whose boundaries are about 13 Å apart, and this is the lowest that ended soundly, or the simplest that ties with it. It was then set between two perfect crystals at r²SCAN's lattice, which were held at the offset of that bicrystal's grains, and r²SCAN relaxed the 20 Å between them again, in a slab with about 7 Å or more of each.", "tests": "On 15 ordered grain boundaries in 11 conductors, 25 Å of each crystal in the slab changed the resistance by at most 0.5%. Relaxing a region about 10 Å thicker around each of those boundaries changed its resistance by at most 2%. As a second code, SIESTA with TBtrans repeated 200 of our smaller ordered boundaries in PBEsol, on the same structures and by the same formula. Of those, 95 had a guest, and 183 were drawn at random. It gave no result on 2 more. Our DFT code's whole resistance differed from SIESTA's by a median 1.3%, and by at most 20%.", "lab_check": "This method missed its lab check. As a share of what measured polycrystals show for each boundary crossed, which is itself uncertain by up to twofold, the median resistance of clean coincidence boundaries was about 90% in Al, 20% in Cu and 20% in Ni. Against less certain measurements it was about 50% in Au and 80% in Mo. Aluminium's coherent twin resisted 9 times as much as in its one measurement, in each of two programs. Earlier studies by this method missed too, as real boundaries in bulk metals resisted more than the calculated ones.", "doubts": ["Some of these results are doubtful; see the notes after them."], "results": {"r²SCAN": {"specific_resistance_fOhm_m2": 1.84, "conductance_per_fOhm_m2": 0.3285, "perfect_crystal's_ballistic_conductance_per_fOhm_m2": 0.832, "percent_of_channels_reflected": 60.5, "program's_estimate_of_the_k_sum's_error_in_the_conductance_percent": 0.7}, "PBEsol": {"specific_resistance_fOhm_m2": 1.69, "conductance_per_fOhm_m2": 0.36, "perfect_crystal's_ballistic_conductance_per_fOhm_m2": 0.918, "percent_of_channels_reflected": 60.8, "program's_estimate_of_the_k_sum's_error_in_the_conductance_percent": 0.8}, "LAK": {"specific_resistance_fOhm_m2": 2.17, "conductance_per_fOhm_m2": 0.2814, "perfect_crystal's_ballistic_conductance_per_fOhm_m2": 0.724, "percent_of_channels_reflected": 61.2, "program's_estimate_of_the_k_sum's_error_in_the_conductance_percent": 0.8}, "PBEsol+SOC": {"specific_resistance_fOhm_m2": 1.95, "conductance_per_fOhm_m2": 0.3098, "perfect_crystal's_ballistic_conductance_per_fOhm_m2": 0.78, "percent_of_channels_reflected": 60.3, "program's_estimate_of_the_k_sum's_error_in_the_conductance_percent": 0.8}}, "range_across_methods_as_percent_of_their_mean": 25.3, "resistivity_that_one_such_boundary_across_a_line_every_10_nm_would_add_uOhm_cm": {"r²SCAN": 18.4, "PBEsol": 16.9, "LAK": 21.7, "PBEsol+SOC": 19.5}, "copper_calculated_likewise": {"boundary": "Σ5 (210)[001] symmetric tilt boundary", "specific_resistance_fOhm_m2": {"r²SCAN": 0.142, "PBEsol": 0.14, "LAK": 0.146}, "this_boundary's_over_that": {"r²SCAN": 13, "PBEsol": 12, "LAK": 15}}, "the_boundary": {"about": "In r²SCAN, for the clean boundary in the periodic bicrystal. A bond joins atoms within 3.83 Å. An atom is disturbed if its neighbours lie, as a root mean square, over a tenth of the shortest bond from their places in either grain.", "lattice_constants_A": [3.169, 3.169, 3.169], "energy_J_m2": 2.921, "excess_volume_A3_per_A2": 0.24, "repeat's_area_A2": 90.4, "the_boundary's_plane_is": "no mirror or glide plane", "disturbed_atoms_per_nm2": 36.5, "net_bonds_missing_per_nm2": 7.7, "shortest_distances_A": {"bicrystal": {"W–W": 2.5}, "bulk": {"W–W": 2.74}}}, "its_electrons": {"method": "r²SCAN", "percent_reflected_at_0.15_eV_below_the_Fermi_level_at_it_and_0.15_eV_above": [60, 60, 63], "least_and_most_Bader_charge_e": {"between_the_crystals": {"W": [-0.13, 0.14]}, "in_the_lower_crystal": {"W": 0.01}}}, "structure": {"repeat_in_the_plane_A": [[11.2041, -6.7224, 0.0], [2.2408, 6.7224, 0.0]], "lower_crystal": {"fills_the_heights_below_A": 3.192, "vectors_A": [[-4.4816, 0.0, 0.0], [-2.2408, -6.7224, 0.0], [-2.2408, -1.4939, 0.5282]], "atoms_A": [["W", 7.942, -0.001, 6.625]]}, "atoms_between_A": [["W", 5.7, 2.238, 3.454], ["W", 1.217, 2.242, 3.463], ["W", 7.946, -4.486, 3.461], ["W", 3.457, 0.751, 3.984], ["W", 10.184, -5.972, 3.993], ["W", 7.945, 0.748, 3.986], ["W", 3.457, 5.981, 4.51], ["W", 10.186, -0.745, 4.517], ["W", 5.702, -0.745, 4.507], ["W", 12.421, -2.235, 5.047], ["W", 7.947, -2.241, 5.042], ["W", 5.7, 4.486, 5.034], ["W", 10.184, -3.727, 5.579], ["W", 7.946, 2.988, 5.558], ["W", 3.456, 2.999, 5.564], ["W", 10.188, 1.499, 6.105], ["W", 5.698, 1.497, 6.088], ["W", 1.217, 1.509, 6.109], ["W", 3.455, 0.007, 6.61], ["W", 7.948, -0.004, 6.618], ["W", 12.426, 0.008, 6.635], ["W", 5.705, -1.504, 7.141], ["W", 3.456, 5.236, 7.15], ["W", 10.187, -1.493, 7.166], ["W", 5.699, 3.737, 7.668], ["W", 7.944, -3.0, 7.706], ["W", 12.423, -2.981, 7.712], ["W", 7.942, 2.233, 8.189], ["W", 3.459, 2.251, 8.212], ["W", 10.185, -4.467, 8.229], ["W", 5.697, 0.742, 8.689], ["W", 1.231, 0.784, 8.741], ["W", 10.184, 0.762, 8.733], ["W", 3.465, -0.756, 9.232], ["W", 7.939, -0.787, 9.254], ["W", 12.427, -0.745, 9.285], ["W", 3.453, 4.515, 9.751], ["W", 5.698, -2.259, 9.767], ["W", 10.183, -2.256, 9.809], ["W", 5.692, 2.998, 10.318], ["W", 1.244, 3.019, 10.475], ["W", 7.924, -3.749, 10.481], ["W", 7.887, 1.485, 10.736], ["W", 3.521, 1.512, 10.818], ["W", 10.204, -5.204, 10.815], ["W", 5.681, -0.097, 11.265], ["W", 10.125, -0.067, 11.325], ["W", 1.324, -0.021, 11.335], ["W", 3.461, -1.406, 11.948], ["W", 7.893, -1.385, 11.981], ["W", 12.422, -1.215, 12.056], ["W", 3.517, 3.84, 12.297], ["W", 5.535, -2.991, 12.429], ["W", 10.163, -2.971, 12.482], ["W", 5.875, 1.687, 13.018], ["W", 8.653, 1.351, 13.247], ["W", 8.967, -5.322, 13.259], ["W", 11.532, -5.349, 13.271], ["W", 3.115, 1.679, 13.5], ["W", 7.746, -2.996, 14.044], ["W", 12.408, -2.953, 14.06], ["W", 5.461, 3.831, 14.241], ["W", 10.008, -1.223, 14.431], ["W", 5.498, -1.389, 14.551], ["W", 3.286, 5.358, 14.562], ["W", 7.666, -0.045, 15.164], ["W", 12.285, -0.055, 15.195], ["W", 3.252, -0.078, 15.29], ["W", 9.971, 1.505, 15.707], ["W", 5.45, 1.501, 15.705], ["W", 1.07, 1.513, 15.774], ["W", 9.999, -3.724, 15.997], ["W", 7.726, 2.992, 16.072], ["W", 3.27, 3.005, 16.196], ["W", 7.757, -2.245, 16.699], ["W", 12.219, -2.24, 16.726], ["W", 5.505, 4.491, 16.799], ["W", 9.98, -0.762, 17.222], ["W", 5.509, -0.768, 17.267], ["W", 3.253, 5.967, 17.293], ["W", 7.739, 0.764, 17.771], ["W", 9.982, -5.945, 17.785], ["W", 3.267, 0.756, 17.837], ["W", 7.745, -4.467, 18.286], ["W", 5.508, 2.235, 18.315], ["W", 1.015, 2.257, 18.321], ["W", 9.984, -2.985, 18.798], ["W", 5.51, -2.991, 18.815], ["W", 3.257, 3.738, 18.853], ["W", 7.749, -1.493, 19.346], ["W", 12.214, -1.486, 19.363], ["W", 3.266, -1.498, 19.387], ["W", 9.982, 0.008, 19.878], ["W", 5.511, 0.002, 19.903], ["W", 1.014, 0.009, 19.91], ["W", 7.75, 1.5, 20.409], ["W", 9.979, -5.213, 20.41], ["W", 3.261, 1.503, 20.434], ["W", 7.745, -3.726, 20.939], ["W", 1.015, 3.0, 20.955], ["W", 5.507, 2.993, 20.96], ["W", 9.98, -2.233, 21.469], ["W", 3.259, 4.488, 21.484], ["W", 5.509, -2.239, 21.476], ["W", 12.22, -0.74, 22.005], ["W", 3.263, -0.741, 22.015], ["W", 7.748, -0.742, 22.0], ["W", 1.017, 0.753, 22.534], ["W", 5.507, 0.751, 22.532], ["W", 9.985, 0.753, 22.524], ["W", 3.261, 2.242, 23.064], ["W", 7.748, 2.239, 23.056], ["W", 9.981, -4.48, 23.055]], "upper_crystal": {"fills_the_heights_above_A": 23.326, "vectors_A": [[4.4816, 0.0, 0.0], [2.2408, 6.7224, 0.0], [2.2408, 1.4939, 0.5282]], "atoms_A": [["W", 5.503, 0.001, 19.893]]}}, "notes_on_the_results": {"doubts": ["In r²SCAN, PBEsol and PBEsol+SOC: the program didn't reach its target for the k-points.", "In the transmission's longer slab r²SCAN leaves a force of 0.16 eV/Å on a relaxed atom."]}, "run_times": ["r²SCAN relaxation between two leads, in our DFT code (191 atoms): 28 s on one H200.", "transmission in our DFT code, with no result as it passed its time limit, 3 runs: 7,204 s each on one H200.", "r²SCAN transmission in our DFT code (281 atoms): 24,361 s on 32 vCPUs (AMD EPYC).", "PBEsol transmission in our DFT code (281 atoms): 35,832 s on 32 vCPUs (AMD EPYC).", "LAK transmission in our DFT code, in which at least one calculation stopped for want of memory (281 atoms): 589 s on 32 vCPUs (AMD EPYC).", "LAK transmission in our DFT code (281 atoms): 510 s on one H200.", "PBEsol+SOC transmission in our DFT code (281 atoms): 6,956 s on one H200."]}